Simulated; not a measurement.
{"formula": "HgCd2O3", "space_group": "R-3m", "property": "Raman spectrum", "method": {"name": "harmonic modes at Γ, from force constants, Born charges and Raman tensors by perturbation theory in r²SCAN, with Placzek's formula for a powder's areas at 532 nm and 300 K, off resonance", "program": "The DFT code, with our own scripts for the modes, their symmetries and their areas", "known_error": "In our tests on 40 insulators, half of 110 measured Raman lines were met within 1.4%, and nine in ten within 7%."}, "notes": ["Strongest means of largest area. Widths aren't calculated, and a narrow line may stand taller.", "Only a few kinds of bond are examined in naming a mode's motion, so it may also stretch others.", "Wavevectors q are in the reciprocal axes of the conventional cell.", "The values leave out spin–orbit coupling.", "The remaining notes are on the crystal's structure and ground state.", "The gap of an oxide of Zn, Cd, In or tetravalent Sn in r²SCAN is often half the real one."], "caution": "Some of these results are doubtful; see the notes after them.", "values": {"lines_allowed_by_symmetry": 4, "strongest_line_cm-1": null, "strongest_line_percent_of_area": null, "strongest_line_efficiency_1e-9_per_cm_per_sr": null, "total_efficiency_1e-9_per_cm_per_sr": null, "lines": [{"frequency_cm-1": 67, "symmetry": "Eg", "area_percent_of_strongest": null, "kinetic_energy_and_motion": "Cd 84%, O 16%"}, {"frequency_cm-1": 181, "symmetry": "A1g", "area_percent_of_strongest": null, "kinetic_energy_and_motion": "Cd 99%"}, {"frequency_cm-1": 248, "symmetry": "Eg", "area_percent_of_strongest": null, "kinetic_energy_and_motion": "O 84%, Cd 16%; turns HgO₂ groups"}, {"frequency_cm-1": 640, "symmetry": "A1g", "area_percent_of_strongest": null, "kinetic_energy_and_motion": "O 99%; stretches Hg–O symmetrically"}], "optical_modes_by_where_symmetry_allows_them": {"Raman": "2A1g + 2Eg", "infrared": "3A2u + 3Eu"}, "mean_electronic_permittivity": 5.72}, "structure": {"cell": {"a": 3.42, "c": 26.827}, "sites": [["Hg", "3a", 0, 0, 0], ["Cd", "6c", 0, 0, 0.2161], ["O", "3b", 0, 0, 0.5], ["O", "6c", 0, 0, 0.0736]], "relaxed_in": "r²SCAN", "starting_structure": "a calculated one from the Alexandria database"}, "ground_state": {"method": "r²SCAN", "program": "dft", "energy_above_hull_meV_per_atom": 7, "magnetic_order": "none"}, "notes_on_the_results": {"notes": ["In r²SCAN the least direct gap is only 0.63 eV, under our limit of 0.7 eV, below which a response of third order depends strongly on the gap, and may not be converged. So the lines' areas are unsettled, and nothing that rests on them counts as a value.", "By the unsettled areas, the line of largest area, at 640 cm⁻¹ and of symmetry A1g, has an efficiency of 5251 × 10⁻⁹ per cm and steradian, and 84% of the area of all the lines. Together, they have 6221 × 10⁻⁹ per cm and steradian.", "In the vibration at 640 cm⁻¹, with the largest move of an atom taken as 0.1 Å, the first-order changes of length include +0.10 Å for Hg–O (1.98 Å long) and −0.05 to 0.00 Å for Cd–O (2.30 to 2.38 Å long, and changing most at 2.30).", "For the three strongest lines by the unsettled areas, the sites with at least 15% of the kinetic energy are: O2 (99%) in the A1g line at 640 cm⁻¹; Cd (84%) and O2 (16%) in the Eg line at 67 cm⁻¹; O2 (84%) and Cd (16%) in the Eg line at 248 cm⁻¹. An element's sites are numbered in the structure's order.", "With a least direct gap of only 0.63 eV in r²SCAN, the Raman strengths are rough, and in our test a gap of 1.2 eV gave ZnO the wrong strongest line. They grow fast as a gap narrows, so any error in the gap shows in them, and a laser of 2.33 eV that is near the real gap, or above it, gives other strengths, by resonance.", "Its harmonic spectrum, by frozen waves, leaves it unsettled whether any mode is imaginary. The lowest came out at 7i cm⁻¹ at q = (0, 0, 3/2)."]}, "run_times": {"this_property": ["r²SCAN DFPT Γ-point phonons, permittivity and Born charges with their ground state (6 atoms, 512 k-points, 1,352-point k-mesh for the density and further k-points of its own for the field's response): 15 min on 4 vCPUs (Intel Xeon Platinum 8488C).", "r²SCAN DFPT Raman tensors and χ⁽²⁾ with their ground state (6 atoms, 98 k-points, 2,646-point k-mesh for the density and further k-points of its own for the field's response): 3.6 min on 16 vCPUs (Intel Xeon).", "Together these used 1.9 vCPU-hours."]}}